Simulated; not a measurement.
{"defect": "a vacancy of Ge", "place": "2.1 Å into the Si₀.₇₅Ge₀.₂₅ from interface 1, the (001) interface of Si₀.₇₅Ge₀.₂₅ under Si", "stack": "Si on Si₀.₇₅Ge₀.₂₅(001)", "series": ["the vacancy at site 106 in a stack of Si₀.₇₅Ge₀.₂₅ on Si(001), and in stacks of the same bonding, by the lattice in the plane"], "model": "The clean cell has 240 atoms and is 12.3 × 12.3 Å in the plane. It repeats 16 Å of Si₀.₇₅Ge₀.₂₅ and 16 Å of Si, with no vacuum. The cell is a coherent (001) superlattice of 16 Å of Si₀.₇₅Ge₀.₂₅ and 16 Å of Si, with Si₀.₇₅Ge₀.₂₅'s r²SCAN lattice constant in the plane (a = 5.495 Å). The Si is stretched by 0.9%. The alloy is quasi-random, with nearly its mean composition in each plane, and its band edges are those of a small cell that was chosen to match larger random ones'. It was built from the ideal lattices, and r²SCAN relaxed its atoms and, with the alloy ordered, its period.", "method": "Plane-wave PAW DFT in our DFT code, with waves that fade out about a cutoff of 510 eV and end at 561, the one k-point (¼, ¼, ¼) and 0.01 eV of Gaussian smearing. The meta-GGA r²SCAN and the screened hybrid HSE06 each relaxed all the atoms, at a fixed lattice. The learned potential PET-MAD, which knows no charge, relaxed 89 starts near this site and proposed 23 forms. Rough neutral single points, and then the relaxed states' orbitals, suggested which charges could be stable with the Fermi level between about -0.2 and 1.1 eV on HSE06's scale below. No charge past ±4 was tried, nor past ±2 in a cell that differs from the clean one only by an O atom or an added H. r²SCAN relaxed the likeliest forms, and some that were built by rule, with the charge +2, +1, 0, −1, −2, −3 or −4. In each charge that it held, it also relaxed any new form among the lowest two that another learned potential found from those forms and 32 or more distortions. That search had two rounds, whose starts and forms are counted together, repeats included. The second had more and other distortions, and handed up to twice as many forms to r²SCAN. HSE06 relaxed the lowest of them and further starts, with the charge +2, +1, 0, −1, −2 or −3. Each charge's lowest state was then solved again, in every functional, with a free spin and a search for lower electronic states. A charge counts only if it stays at the defect. Its periodic images are removed by this study's own solution of Komsa and Pasquarello's model, with a Gaussian charge and a fitted dipole between layers of calculated permittivity, lined up at the far atoms. As a check, HSE06 relaxed each state again in a cell of twice the area, without that search. A layer's band edges are calculated apart, in the same functional on a k-mesh, and lined up by the potential at its inner atoms. They are the bulk material's, and lack a thin layer's confinement, though a monolayer's are those of the lone sheet. A crystal's have r²SCAN's shift from spin–orbit coupling, which nothing else has, and a glass's lie in the tails of its bands. No energy has vibrations or temperature.", "known_errors": "Against 10 measured levels of dangling bonds at Si and SiC under SiO₂, HSE06 was 0.58 eV off on average (28% of the gap). That failed our check, as it did no better between like cases than predicting no change. On Si its +1/0 levels were on average 0.31 eV too low (28%), and its 0/−1 levels 0.13 eV too high (12%). On SiC those of a C adatom over a second-layer C, which may not be the measured centre, were 2.01 eV too high (62%). Against 46 measured levels of main-group defects in bulk crystals, placed in the middle of such stacks' channels, HSE06 gave a value for 43, and was 0.13 eV off on average (7% of the gap). That missed our marks, but beat predicting no change between like cases. Against 24 measured levels of transition metals placed likewise, HSE06 was 0.18 eV off on average (13% of the gap). That passed our check. Against 7 measured valence offsets of heterojunctions, HSE06 was 0.12 eV off on average (23% of their size). That missed our marks, but beat predicting no change between like cases. HSE06's isotropic hyperfine couplings were a median of 22% from 9 measured ones. That missed our marks, but beat predicting no change between like cases. A 4×4 k-mesh moved r²SCAN's formation energies of seven defects by up to 0.03 eV (about 1%) in a stack on Si that is 12 Å wide, and a Si vacancy's by 0.18 eV (about 5%) in one of 11 Å. The search for forms had one round unless the method says two, and it can miss a lower one, above all in a glass. After one round, a harder search put some charge over 0.1 eV lower in r²SCAN in 18 of 70 random defects, by 0.55 eV on average (19% of those formation energies) and up to 1.3. After two, a third round did so in 8 of 50 others, by 0.47 eV on average (23% of those formation energies) and up to 1.0. A state with fewer than two unpaired electrons had our DFT code's light search for lower electronic states, and its standard one lowered none of 180 such states. In 139 defects, VASP's r²SCAN levels on the same structures differed by 0.02 eV on average (0.8% of the first layer's HSE06 gap).", "notes": ["In r²SCAN charge 0 lies 0.17 eV lower, by its relaxation alone, once the defect has moved to a site nearby, which isn't counted here.", "In r²SCAN charge −1 lies 0.43 eV lower, by its relaxation alone, once the defect has moved to a site nearby, which isn't counted here.", "In HSE06 the conduction band of Si reaches into the gap of Si₀.₇₅Ge₀.₂₅, to 0.82 eV, so a level or a Fermi level over that lies in that band.", "At a level outside the gap of Si₀.₇₅Ge₀.₂₅, one of the two charges would in time give its carrier to those bands. It stays at the defect here, since this thin cell's gap is wider or its own atoms hold it."], "conventions": "Edges, levels and orbitals count from each functional's own valence edge of Si₀.₇₅Ge₀.₂₅, where that layer comes nearest to the defect. A formation energy has the Fermi level there, and exchanges atoms with Ge. A solid element has its r²SCAN structure, a dense k-mesh, and no spin unless it's Cr, Mn, Fe, Co or Ni. Atoms keep their numbers in the clean stack. The near atoms' places count from the defect's centre, with z across the layers. Each is at its periodic image nearest that, so a bond may cross the cell's edge. An IAO charge is an atom's charge in our DFT code's intrinsic atomic orbitals. A distortion includes any shift of whole layers against each other, which so small a cell can exaggerate.", "the_site_in_the_clean_stack_in_HSE06": {"atoms": [{"atom": "Ge106", "bonds_angstrom": ["Si 2.403", "Si 2.406", "Si 2.409", "Si 2.409"], "bond_angles_degrees": [108.8, 109.0, 109.6, 109.6, 109.8, 110.0], "iao_charge": -0.09}], "distances_between_its_neighbours_angstrom": [3.91, 3.92, 3.93, 3.93, 3.94, 3.94]}, "band_edges_eV": {"HSE06": {"Si₀.₇₅Ge₀.₂₅": {"valence": 0.0, "conduction": 1.01}, "Si": {"valence": -0.16, "conduction": 0.82}}, "HISS": {"Si₀.₇₅Ge₀.₂₅": {"valence": 0.0, "conduction": 1.27}, "Si": {"valence": -0.18, "conduction": 1.07}}, "TASK": {"Si₀.₇₅Ge₀.₂₅": {"valence": 0.0, "conduction": 0.94}, "Si": {"valence": -0.14, "conduction": 0.71}}, "r²SCAN": {"Si₀.₇₅Ge₀.₂₅": {"valence": 0.0, "conduction": 0.67}, "Si": {"valence": -0.14, "conduction": 0.47}}, "G₀W₀ from HSE06, in the bulk crystal, on HSE06's scale, with no like correction to the defect's levels": {"known_error": "G₀W₀'s edges aren't shown to be better than the hybrids'. It has no vertex terms or vibrations, its gap of Si is 1.41 eV, or 26% over the 1.12 measured at room temperature, and a start from r²SCAN made seven crystals' gaps 6 to 15% narrower.", "Si₀.₇₅Ge₀.₂₅": {"valence": -0.55, "conduction": 0.72}, "Si": {"valence": -0.71, "conduction": 0.55}}}, "lowest held charges as the Fermi level rises through the gap of Si₀.₇₅Ge₀.₂₅": {"HSE06": ["+1", "0", "−1", "−2"], "HISS": ["+1", "0", "−1", "−2"], "TASK": ["0", "−1", "−2"], "r²SCAN": ["0", "−1", "−2"]}, "charge_transition_levels": [{"charges": "+2/+1", "eV": {"HSE06": -0.16, "HISS": -0.07, "TASK": -0.29, "r²SCAN": -0.24}, "against Si₀.₇₅Ge₀.₂₅": {"under the valence edge": ["HSE06", "HISS", "TASK", "r²SCAN"]}, "in_HSE06": {"both_charges_can_be_the_lowest": true, "mass_weighted_distortion_angstrom_root_u": 4.7, "from the edges of Si₀.₇₅Ge₀.₂₅, eV": {"over_valence": -0.16, "under_conduction": 1.16}, "from the edges of Si, eV": {"over_valence": 0.01, "under_conduction": 0.97}, "at the fixed atoms of charge +2": {"vertical_level_eV": -0.02, "relaxation_energy_eV": 0.13}, "at the fixed atoms of charge +1": {"vertical_level_eV": -0.32, "relaxation_energy_eV": 0.17}, "eV in a cell of twice the area": -0.16}}, {"charges": "+1/0", "eV": {"HSE06": 0.03, "HISS": 0.32, "TASK": -0.18, "r²SCAN": -0.08}, "against Si₀.₇₅Ge₀.₂₅": {"in the gap": ["HSE06", "HISS"], "under the valence edge": ["TASK", "r²SCAN"]}, "in_HSE06": {"both_charges_can_be_the_lowest": true, "mass_weighted_distortion_angstrom_root_u": 5.4, "from the edges of Si₀.₇₅Ge₀.₂₅, eV": {"over_valence": 0.03, "under_conduction": 0.98}, "from the edges of Si, eV": {"over_valence": 0.19, "under_conduction": 0.79}, "at the fixed atoms of charge +1": {"vertical_level_eV": 0.13, "relaxation_energy_eV": 0.1}, "eV in a cell of twice the area": 0.0}}, {"charges": "0/−1", "eV": {"HSE06": 0.47, "HISS": 0.61, "TASK": 0.39, "r²SCAN": 0.3}, "against Si₀.₇₅Ge₀.₂₅": {"in the gap": ["HSE06", "HISS", "TASK", "r²SCAN"]}, "in_HSE06": {"both_charges_can_be_the_lowest": true, "mass_weighted_distortion_angstrom_root_u": 3.3, "from the edges of Si₀.₇₅Ge₀.₂₅, eV": {"over_valence": 0.47, "under_conduction": 0.54}, "from the edges of Si, eV": {"over_valence": 0.63, "under_conduction": 0.35}, "at the fixed atoms of charge 0": {"vertical_level_eV": 0.66, "relaxation_energy_eV": 0.19}, "at the fixed atoms of charge −1": {"vertical_level_eV": 0.36, "relaxation_energy_eV": 0.11}, "eV in a cell of twice the area": 0.48}}, {"charges": "−1/−2", "eV": {"HSE06": 0.63, "HISS": 0.98, "TASK": 0.47, "r²SCAN": 0.43}, "against Si₀.₇₅Ge₀.₂₅": {"in the gap": ["HSE06", "HISS", "TASK", "r²SCAN"]}, "in_HSE06": {"both_charges_can_be_the_lowest": true, "note": "The two charges differ in their bonds, so the distortion and any relaxation energy include that rebonding, which may have a barrier.", "from the edges of Si₀.₇₅Ge₀.₂₅, eV": {"over_valence": 0.63, "under_conduction": 0.38}, "from the edges of Si, eV": {"over_valence": 0.8, "under_conduction": 0.18}, "at the fixed atoms of charge −1": {"vertical_level_eV": 1.01, "relaxation_energy_eV": 0.38}, "at the fixed atoms of charge −2": {"vertical_level_eV": 0.47, "relaxation_energy_eV": 0.16}, "eV in a cell of twice the area": 0.63}}], "U = E(q+1) + E(q−1) − 2E(q), in eV, by q": {"+1": {"HSE06": 0.19, "HISS": 0.39, "TASK": 0.12, "r²SCAN": 0.15}, "0": {"HSE06": 0.44, "HISS": 0.29, "TASK": 0.57, "r²SCAN": 0.38}, "−1": {"HSE06": 0.16, "HISS": 0.37, "TASK": 0.08, "r²SCAN": 0.13}}, "charge_states": [{"charge": "+2", "formation_energy_eV": {"HSE06": 4.41, "HISS": 4.65, "r²SCAN": 4.37}, "in_HSE06": {"net_spin_moment_mu_B": 0, "atoms": [{"atom": "Si96", "bonds_angstrom": {"Si101": 2.348, "Si81": 2.359, "Ge86": 2.385}, "bond_angles_degrees": [108.7, 109.6, 112.8], "iao_charge": 0.03, "iao_charge_in_the_clean_stack": 0.04}, {"atom": "Si117", "bonds_angstrom": {"Si121": 2.35, "Si127": 2.354, "Si102": 2.354}, "bond_angles_degrees": [110.9, 111.5, 111.8], "iao_charge": 0.03, "iao_charge_in_the_clean_stack": 0.02}, {"atom": "Si113", "bonds_angstrom": {"Si123": 2.344, "Si103": 2.347, "Si126": 2.347}, "bond_angles_degrees": [111.0, 112.3, 113.1], "iao_charge": 0.06, "iao_charge_in_the_clean_stack": 0.02}, {"atom": "Si94", "bonds_angstrom": {"Si104": 2.337, "Si87": 2.346, "Si83": 2.348}, "bond_angles_degrees": [112.0, 112.6, 112.6], "iao_charge": 0.05, "iao_charge_in_the_clean_stack": 0.02}], "distances_across_the_defect_angstrom": {"Si96–Si117": 3.91, "Si96–Si113": 3.97, "Si117–Si94": 3.99, "Si96–Si94": 3.99, "Si117–Si113": 4.01, "Si113–Si94": 4.06}, "largest_move_of_a_host_atom_angstrom": {"within 5 Å": 0.07, "beyond": 0.03}, "localised_orbitals": [{"eV": 0.07, "spin": "both", "filling": 0.0, "share_on_the_near_atoms": 0.63, "largest_shares": {"Si113": 0.21, "Si117": 0.14, "Si96": 0.06, "Si94": 0.05}}, {"eV": 0.11, "spin": "both", "filling": 0.0, "share_on_the_near_atoms": 0.62, "largest_shares": {"Si94": 0.23, "Si113": 0.11, "Si117": 0.06, "Si96": 0.04}}, {"eV": 0.15, "spin": "both", "filling": 0.0, "share_on_the_near_atoms": 0.62, "largest_shares": {"Si96": 0.23, "Si117": 0.13, "Si94": 0.06}}], "included_correction_for_periodic_images_eV": 0.16, "near_atoms_angstrom": {"Si96": [-1.87, -0.59, -1.35], "Si117": [-0.62, 1.89, 1.4], "Si94": [1.91, 0.66, -1.42], "Si113": [0.62, -1.92, 1.44], "Si104": [3.62, 1.26, 0.05], "Ge86": [-1.22, -2.44, -2.72], "Si121": [-2.42, 1.2, 2.74], "Si81": [-2.42, 1.25, -2.72], "Si127": [1.25, 2.44, 2.72], "Si102": [-1.23, 3.66, -0.03], "Si123": [2.42, -1.21, 2.75], "Si83": [2.47, -1.23, -2.7], "Si101": [-3.65, -1.27, 0.03], "Si87": [1.18, 2.46, -2.74], "Si103": [1.27, -3.66, 0.0], "Si126": [-1.27, -2.45, 2.72], "Si134": [1.84, 0.62, 4.11]}}, "change of HSE06's formation energy in a cell of twice the area, eV": 0.05}, {"charge": "+1", "formation_energy_eV": {"HSE06": 4.26, "HISS": 4.59, "r²SCAN": 4.13}, "in_HSE06": {"net_spin_moment_mu_B": 1, "atoms": [{"atom": "Si96", "bonds_angstrom": {"Si81": 2.378, "Si101": 2.383, "Ge86": 2.494}, "bond_angles_degrees": [98.5, 100.8, 109.2], "iao_charge": -0.01, "iao_charge_in_the_clean_stack": 0.04}, {"atom": "Si117", "bonds_angstrom": {"Si102": 2.37, "Si121": 2.379, "Si127": 2.462}, "bond_angles_degrees": [101.3, 102.8, 108.6], "iao_charge": -0.02, "iao_charge_in_the_clean_stack": 0.02}, {"atom": "Si113", "bonds_angstrom": {"Si123": 2.335, "Si103": 2.336, "Si126": 2.353}, "bond_angles_degrees": [109.3, 110.2, 111.4], "iao_charge": -0.06, "iao_charge_in_the_clean_stack": 0.02}, {"atom": "Si94", "bonds_angstrom": {"Si104": 2.318, "Si83": 2.331, "Si87": 2.336}, "bond_angles_degrees": [114.3, 116.5, 116.6], "iao_charge": 0.15, "iao_charge_in_the_clean_stack": 0.02}], "distances_across_the_defect_angstrom": {"Si96–Si117": 3.11, "Si96–Si113": 3.76, "Si117–Si113": 3.81, "Si117–Si94": 3.95, "Si96–Si94": 3.95, "Si113–Si94": 4.2}, "largest_move_of_a_host_atom_angstrom": {"within 5 Å": 0.43, "beyond": 0.16}, "hirshfeld_spins": {"Si113": 0.46}, "hyperfine_couplings_MHz": [{"atom": "Si113", "isotope": "Si-29", "isotropic": -272.7, "principal_values": [-387.4, -215.7, -215.0]}, {"atom": "Si117", "isotope": "Si-29", "isotropic": -51.9, "principal_values": [-60.8, -48.5, -46.6]}, {"atom": "Si96", "isotope": "Si-29", "isotropic": -48.5, "principal_values": [-54.3, -46.7, -44.7]}, {"atom": "Si103", "isotope": "Si-29", "isotropic": -1.7, "principal_values": [-7.2, 0.0, 2.2]}], "localised_orbitals": [{"eV": -0.36, "spin": "up", "filling": 1.0, "share_on_the_near_atoms": 0.4, "largest_shares": {"Si113": 0.17, "Si96": 0.04, "Si117": 0.03, "Si103": 0.03}}, {"eV": 0.21, "spin": "down", "filling": 0.0, "share_on_the_near_atoms": 0.61, "largest_shares": {"Si94": 0.33}}, {"eV": 0.25, "spin": "up", "filling": 0.0, "share_on_the_near_atoms": 0.6, "largest_shares": {"Si94": 0.36}}, {"eV": 0.52, "spin": "up", "filling": 0.0, "share_on_the_near_atoms": 0.63, "largest_shares": {"Si117": 0.2, "Si96": 0.19, "Si127": 0.06, "Ge86": 0.05}}], "included_correction_for_periodic_images_eV": 0.04, "near_atoms_angstrom": {"Si96": [-1.71, -0.33, -1.08], "Si117": [-0.72, 1.64, 1.11], "Si113": [0.62, -1.91, 1.4], "Si94": [2.06, 0.72, -1.53], "Ge86": [-1.2, -2.27, -2.56], "Si127": [1.14, 2.32, 2.58], "Si121": [-2.43, 1.18, 2.7], "Si101": [-3.62, -1.23, 0.04], "Si81": [-2.43, 1.27, -2.68], "Si102": [-1.26, 3.65, -0.02], "Si104": [3.66, 1.25, 0.07], "Si123": [2.41, -1.27, 2.77], "Si126": [-1.24, -2.49, 2.72], "Si83": [2.51, -1.24, -2.71], "Si87": [1.18, 2.5, -2.76], "Si103": [1.29, -3.69, 0.04], "Si134": [1.81, 0.59, 4.06]}}, "change of HSE06's formation energy in a cell of twice the area, eV": 0.05, "higher_forms_without_the_electronic_search": {"HSE06": [{"eV_higher": 0.04, "net_spin_moment_mu_B": 1}]}}, {"charge": "0", "formation_energy_eV": {"HSE06": 4.29, "HISS": 4.91, "r²SCAN": 4.05}, "in_HSE06": {"net_spin_moment_mu_B": 0, "atoms": [{"atom": "Si96", "bonds_angstrom": {"Si101": 2.367, "Si81": 2.375, "Ge86": 2.544}, "bond_angles_degrees": [97.0, 98.8, 109.1], "iao_charge": 0.01, "iao_charge_in_the_clean_stack": 0.04}, {"atom": "Si117", "bonds_angstrom": {"Si121": 2.36, "Si102": 2.366, "Si127": 2.504}, "bond_angles_degrees": [99.5, 100.2, 108.5], "iao_charge": -0.02, "iao_charge_in_the_clean_stack": 0.02}, {"atom": "Si113", "bonds_angstrom": {"Si123": 2.35, "Si103": 2.353, "Si126": 2.477}, "bond_angles_degrees": [101.2, 102.4, 107.3], "iao_charge": -0.04, "iao_charge_in_the_clean_stack": 0.02}, {"atom": "Si94", "bonds_angstrom": {"Si104": 2.348, "Si83": 2.357, "Si87": 2.486}, "bond_angles_degrees": [101.8, 102.7, 108.2], "iao_charge": -0.02, "iao_charge_in_the_clean_stack": 0.02}], "distances_across_the_defect_angstrom": {"Si96–Si117": 2.94, "Si113–Si94": 3.17, "Si96–Si113": 3.58, "Si96–Si94": 3.59, "Si117–Si94": 3.59, "Si117–Si113": 3.64}, "largest_move_of_a_host_atom_angstrom": {"within 5 Å": 0.51, "beyond": 0.19}, "localised_orbitals": [{"eV": 0.68, "spin": "both", "filling": 0.0, "share_on_the_near_atoms": 0.64, "largest_shares": {"Si94": 0.19, "Si113": 0.18, "Si87": 0.06, "Si126": 0.05}}, {"eV": 0.83, "spin": "both", "filling": 0.0, "share_on_the_near_atoms": 0.61, "largest_shares": {"Si96": 0.17, "Si117": 0.17, "Si127": 0.06, "Ge86": 0.06}}], "included_correction_for_periodic_images_eV": 0.0, "near_atoms_angstrom": {"Si96": [-1.76, -0.26, -1.01], "Si117": [-0.8, 1.61, 1.05], "Si94": [1.77, 0.37, -1.11], "Si113": [0.77, -1.67, 1.1], "Ge86": [-1.2, -2.24, -2.51], "Si127": [1.1, 2.31, 2.52], "Si87": [1.17, 2.29, -2.57], "Si126": [-1.13, -2.35, 2.54], "Si104": [3.64, 1.2, 0.04], "Si121": [-2.45, 1.23, 2.7], "Si123": [2.43, -1.25, 2.71], "Si81": [-2.46, 1.27, -2.68], "Si101": [-3.66, -1.21, 0.02], "Si83": [2.52, -1.24, -2.66], "Si102": [-1.28, 3.67, -0.02], "Si103": [1.33, -3.67, 0.02], "Si134": [1.81, 0.6, 4.02]}}, "change of HSE06's formation energy in a cell of twice the area, eV": 0.01, "higher_forms_without_the_electronic_search": {"r²SCAN": [{"eV_higher": 0.13, "net_spin_moment_mu_B": 0}, {"eV_higher": 0.17, "net_spin_moment_mu_B": 0}]}}, {"charge": "−1", "formation_energy_eV": {"HSE06": 4.76, "HISS": 5.52, "r²SCAN": 4.34}, "in_HSE06": {"net_spin_moment_mu_B": 1, "atoms": [{"atom": "Si96", "bonds_angstrom": {"Si101": 2.394, "Si81": 2.4, "Ge86": 2.559}, "bond_angles_degrees": [94.8, 96.5, 107.3], "iao_charge": 0.06, "iao_charge_in_the_clean_stack": 0.04}, {"atom": "Si117", "bonds_angstrom": {"Si121": 2.377, "Si102": 2.38, "Si127": 2.518}, "bond_angles_degrees": [98.3, 98.7, 108.1], "iao_charge": 0.02, "iao_charge_in_the_clean_stack": 0.02}, {"atom": "Si113", "bonds_angstrom": {"Si103": 2.35, "Si123": 2.352, "Si126": 2.397}, "bond_angles_degrees": [102.6, 102.8, 104.4], "iao_charge": -0.19, "iao_charge_in_the_clean_stack": 0.02}, {"atom": "Si94", "bonds_angstrom": {"Si104": 2.345, "Si83": 2.351, "Si87": 2.396}, "bond_angles_degrees": [105.0, 105.1, 106.4], "iao_charge": -0.13, "iao_charge_in_the_clean_stack": 0.02}], "distances_across_the_defect_angstrom": {"Si96–Si117": 2.77, "Si96–Si113": 3.45, "Si96–Si94": 3.51, "Si113–Si94": 3.51, "Si117–Si94": 3.56, "Si117–Si113": 3.56}, "largest_move_of_a_host_atom_angstrom": {"within 5 Å": 0.61, "beyond": 0.23}, "hirshfeld_spins": {"Si94": 0.28, "Si113": 0.19, "Si87": 0.05, "Si126": 0.05}, "hyperfine_couplings_MHz": [{"atom": "Si94", "isotope": "Si-29", "isotropic": -359.7, "principal_values": [-426.7, -327.6, -324.6]}, {"atom": "Si113", "isotope": "Si-29", "isotropic": -295.5, "principal_values": [-337.0, -276.5, -273.2]}, {"atom": "Si126", "isotope": "Si-29", "isotropic": -38.9, "principal_values": [-49.6, -34.4, -32.6]}, {"atom": "Si87", "isotope": "Si-29", "isotropic": -35.4, "principal_values": [-45.8, -31.3, -29.2]}], "localised_orbitals": [{"eV": 0.0, "spin": "up", "filling": 1.0, "share_on_the_near_atoms": 0.51, "largest_shares": {"Si94": 0.09, "Si113": 0.08, "Si96": 0.06, "Si117": 0.05}}, {"eV": 0.23, "spin": "down", "filling": 1.0, "share_on_the_near_atoms": 0.61, "largest_shares": {"Si113": 0.17, "Si94": 0.1, "Si117": 0.06, "Si96": 0.05}}, {"eV": 0.32, "spin": "up", "filling": 1.0, "share_on_the_near_atoms": 0.6, "largest_shares": {"Si113": 0.18, "Si94": 0.16, "Si126": 0.05, "Si87": 0.04}}, {"eV": 1.04, "spin": "down", "filling": 0.0, "share_on_the_near_atoms": 0.64, "largest_shares": {"Si94": 0.22, "Si113": 0.15, "Si87": 0.05, "Si126": 0.04}}, {"eV": 1.21, "spin": "down", "filling": 0.0, "share_on_the_near_atoms": 0.36, "largest_shares": {"Si96": 0.1, "Si117": 0.09, "Si127": 0.04, "Ge86": 0.03}}], "included_correction_for_periodic_images_eV": 0.04, "near_atoms_angstrom": {"Si96": [-1.67, -0.22, -0.93], "Si117": [-0.81, 1.56, 1.01], "Si113": [0.6, -1.71, 1.2], "Si94": [1.74, 0.53, -1.26], "Ge86": [-1.17, -2.2, -2.47], "Si127": [1.09, 2.27, 2.5], "Si126": [-1.16, -2.46, 2.64], "Si87": [1.23, 2.4, -2.67], "Si81": [-2.41, 1.28, -2.65], "Si104": [3.61, 1.21, -0.01], "Si123": [2.36, -1.3, 2.7], "Si101": [-3.62, -1.21, 0.04], "Si121": [-2.45, 1.19, 2.69], "Si83": [2.53, -1.18, -2.66], "Si102": [-1.26, 3.65, -0.03], "Si103": [1.3, -3.65, 0.08], "Si134": [1.8, 0.57, 4.01]}}, "change of HSE06's formation energy in a cell of twice the area, eV": 0.02, "higher_forms_without_the_electronic_search": {"r²SCAN": [{"eV_higher": 0.06, "net_spin_moment_mu_B": 1}]}}, {"charge": "−2", "formation_energy_eV": {"HSE06": 5.39, "HISS": 6.5, "r²SCAN": 4.77}, "in_HSE06": {"net_spin_moment_mu_B": 0, "atoms": [{"atom": "Si96", "bonds_angstrom": {"Si117": 2.589, "Si113": 2.639, "Ge86": 2.695}, "bond_angles_degrees": [87.6, 94.8, 176.8], "iao_charge": 0.12, "iao_charge_in_the_clean_stack": 0.04}, {"atom": "Si117", "bonds_angstrom": {"Si121": 2.364, "Si102": 2.364, "Si127": 2.443, "Si96": 2.589}, "bond_angles_degrees": [101.6, 101.9, 106.7, 107.0, 108.5, 129.7], "iao_charge": -0.07, "iao_charge_in_the_clean_stack": 0.02}, {"atom": "Si113", "bonds_angstrom": {"Si103": 2.367, "Si126": 2.367, "Si123": 2.427, "Si96": 2.639}, "bond_angles_degrees": [99.4, 101.6, 106.5, 108.6, 109.4, 129.9], "iao_charge": -0.09, "iao_charge_in_the_clean_stack": 0.02}, {"atom": "Si94", "bonds_angstrom": {"Si87": 2.364, "Si83": 2.366, "Si104": 2.426}, "bond_angles_degrees": [100.1, 101.3, 108.1], "iao_charge": -0.1, "iao_charge_in_the_clean_stack": 0.02}, {"atom": "Si81", "bonds_angstrom": {"Si92": 2.366, "Si77": 2.368, "Si71": 2.434}, "bond_angles_degrees": [100.2, 100.3, 108.9], "iao_charge": -0.11, "iao_charge_in_the_clean_stack": 0.0}, {"atom": "Si101", "bonds_angstrom": {"Si116": 2.361, "Ge111": 2.404, "Si91": 2.439}, "bond_angles_degrees": [99.3, 100.0, 107.3], "iao_charge": -0.09, "iao_charge_in_the_clean_stack": 0.02}], "distances_across_the_defect_angstrom": {"Si96–Si117": 2.59, "Si96–Si113": 2.64, "Si96–Si94": 2.66, "Si117–Si94": 3.61, "Si113–Si94": 3.61, "Si117–Si113": 3.62}, "new_bonds_angstrom": {"Si96–Si113": 2.64, "Si96–Si117": 2.59}, "broken_bonds_angstrom": {"Si81–Si96": 2.72, "Si96–Si101": 2.71}, "largest_move_of_a_host_atom_angstrom": {"within 5 Å": 1.31, "beyond": 0.25}, "localised_orbitals": [{"eV": 0.47, "spin": "both", "filling": 1.0, "share_on_the_near_atoms": 0.5, "largest_shares": {"Si81": 0.1, "Ge86": 0.09, "Si113": 0.07, "Si117": 0.06}}, {"eV": 0.5, "spin": "both", "filling": 1.0, "share_on_the_near_atoms": 0.5, "largest_shares": {"Si101": 0.11, "Si94": 0.09, "Ge86": 0.05, "Si96": 0.05}}, {"eV": 1.47, "spin": "both", "filling": 0.0, "share_on_the_near_atoms": 0.45, "largest_shares": {"Si96": 0.1, "Si117": 0.04, "Si101": 0.04, "Si81": 0.04}}], "included_correction_for_periodic_images_eV": 0.16, "near_atoms_angstrom": {"Si96": [-0.88, -0.25, -0.61], "Si94": [1.54, 0.52, -1.39], "Si113": [0.38, -1.78, 1.14], "Si117": [-0.77, 1.66, 1.14], "Ge86": [-1.14, -2.19, -2.46], "Si81": [-2.22, 1.16, -2.5], "Si101": [-3.36, -1.17, 0.01], "Si127": [1.09, 2.35, 2.57], "Si104": [3.46, 1.19, -0.06], "Si123": [2.25, -1.26, 2.6], "Si87": [1.24, 2.43, -2.75], "Si121": [-2.47, 1.24, 2.72], "Si102": [-1.27, 3.67, 0.0], "Si103": [1.27, -3.67, 0.03], "Si83": [2.52, -1.18, -2.71], "Si126": [-1.25, -2.5, 2.7], "Si134": [1.77, 0.59, 4.0], "Si77": [-0.61, 1.87, -4.09], "Si92": [-3.08, 3.06, -1.38], "Ge111": [-4.33, 0.56, 1.38], "Si116": [-3.1, -3.08, 1.37], "Si71": [-4.09, 0.64, -3.97], "Si91": [-5.33, -1.82, -1.27]}}, "change of HSE06's formation energy in a cell of twice the area, eV": 0.02, "higher_forms_without_the_electronic_search": {"HSE06": [{"eV_higher": 0.16, "net_spin_moment_mu_B": 0}], "r²SCAN": [{"eV_higher": 0.18, "net_spin_moment_mu_B": 0}, {"eV_higher": 0.26, "net_spin_moment_mu_B": 0, "broken_bonds_angstrom": {"Si103–Si113": 2.68}}]}}], "charges_tried_and_not_held": {"HSE06": {"−3": "an electron lay in the stack's own empty states, wholly or in part"}, "r²SCAN": {"−3": "an electron lay in the stack's own empty states, wholly or in part", "−4": "an electron lay in the stack's own empty states, wholly or in part"}}, "agreement_of_the_functionals": {"formation_energies_of_one_sign": "5 of 5"}, "run_times": ["r²SCAN relaxation in our DFT code, 59 runs (239 to 240 atoms): 57 to 3,898 s each on 16 vCPUs (AMD EPYC, AMD EPYC 9755, Intel Xeon, Intel Xeon 6975P-C, Intel Xeon Platinum 8488C).", "search of the defect's forms with the learned potential PET-MAD, 2 runs (239 atoms): 274 to 409 s each on 16 vCPUs (Intel Xeon).", "r²SCAN single point with a search for lower states in our DFT code (240 atoms): 108 s on 16 vCPUs (AMD EPYC).", "r²SCAN rough single points on the proposed forms in our DFT code, 7 runs (239 atoms): 95 to 291 s each on 16 vCPUs (AMD EPYC, AMD EPYC 9755, Intel Xeon, Intel Xeon 6975P-C).", "relaxations with a learned potential, and not DFT, 10 runs (239 atoms): 4 to 9 s each on one shared H100.", "r²SCAN relaxation in our DFT code, 8 runs (239 atoms): 9 to 32 s each on one H100.", "r²SCAN single point with a search for lower states in our DFT code, 5 runs (239 atoms): 11 to 15 s each on one H100.", "HSE06 relaxation in our DFT code (240 atoms): 16 s on one H200.", "HSE06 single point with a search for lower states in our DFT code (240 atoms): 34 s on one H200.", "HSE06 relaxation in our DFT code, 4 runs (239 atoms): 420 to 929 s each on 16 vCPUs (Intel Xeon, Intel Xeon 6975P-C, Intel Xeon Platinum 8259CL).", "HSE06 relaxation in our DFT code, 4 runs (239 atoms): 457 to 1,203 s each on 32 vCPUs (AMD EPYC, AMD EPYC 9755, Intel Xeon).", "HSE06 single point with a search for lower states in our DFT code, 12 runs (239 atoms): 37 to 95 s each on one H100.", "HISS single point with a search for lower states in our DFT code, 5 runs (239 atoms): 49 to 63 s each on one H100.", "HISS single point with a search for lower states in our DFT code (240 atoms): 56 s on one H200.", "TASK single point with a search for lower states in our DFT code, 5 runs (239 atoms): 11 to 15 s each on one H100.", "TASK single point with a search for lower states in our DFT code (240 atoms): 107 s on 16 vCPUs (AMD EPYC).", "HSE06 relaxation in our DFT code, 6 runs (479 to 480 atoms): 31 to 74 s each on one H100."]}